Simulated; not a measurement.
{"formula": "RbKTe5", "space_group": "Cm", "property": "orbital make-up of the electronic states", "method": {"name": "r²SCAN+rVV10, with Löwdin's projections of the states", "program": "our DFT code", "known_error": "In our tests on 61 crystals, our DFT code and VASP agreed within 0.05 eV on a centre and 1 point on a share nine times in ten, but another choice of orbitals often changes a share by 10 to 60% of itself, and typically moves a centre by 0.1 eV, or by 0.3 for an early metal's d and 0.7 for a metal's p."}, "notes": ["Our DFT code projects the states on free atoms' orbitals, made orthogonal by Löwdin's method, and our own script averages over energy, so counts and shares are approximate.", "A shell's centre is the mean energy of the middle 80% of its filled states, over all its element's atoms, and its marks are the means around their 10% and 90% points. Its count includes its share of the bonds, so a formally empty shell has one too.", "Energies are from the valence-band top, and states are counted down to −17 eV. A shell may have gaps between its marks, so its centre is a mean and needn't be a level. Weight in a distant band can pull a mark far out, and the centre too.", "The shares of the highest filled and the lowest empty state are means over any states that are degenerate with them. Those within 0.3 eV can differ, since a flatter band nearby can outweigh that state.", "The rest of the states lies in shells that aren't named, such as most elements' outer s, or in no orbital, as between the atoms. Most metals' empty p shells aren't projected on, so their neighbours' counts and shares take in part of that weight.", "These states are calculated without spin–orbit coupling, which would split Rb 4p and Te 5p."], "caution": "The crystal's structure or ground state is in some doubt; see the notes after the results.", "values": {"filled_shells": {"Rb 4p": {"electrons_per_atom": 6.0, "centre_eV": -11.47, "lower_mark_eV": -11.7, "upper_mark_eV": -11.3}, "K 3p": {"electrons_per_atom": 6.0, "centre_eV": -14.52, "lower_mark_eV": -14.5, "upper_mark_eV": -14.5}, "Te 5s": {"electrons_per_atom": 1.9, "centre_eV": -11.11, "lower_mark_eV": -12.8, "upper_mark_eV": -7.4}, "Te 5p": {"electrons_per_atom": 4.3, "centre_eV": -2.65, "lower_mark_eV": -5.6, "upper_mark_eV": -0.9}}, "shares_within_0.3_eV_of_the_valence_band_top_percent": {"Te 5p": 98, "the rest": 2}, "shares_within_0.3_eV_of_the_conduction_band_bottom_percent": {"Te 5p": 86, "Te 5s": 10, "the rest": 4}, "shares_of_the_highest_filled_state_percent": {"Te 5p": 98, "the rest": 1}, "shares_of_the_lowest_empty_state_percent": {"Te 5p": 84, "Te 5s": 12, "the rest": 3}}, "structure": {"cell": {"a": 11.378, "b": 9.008, "c": 5.764, "beta": 116.82}, "sites": [["Rb", "2a", 0, 0, 0], ["K", "2a", 0.3683, 0, 0.7104], ["Te", "2a", 0.6852, 0, 0.3556], ["Te", "4b", 0.0904, 0.2571, 0.5968], ["Te", "4b", 0.2802, 0.2533, 0.1196]], "relaxed_in": "r²SCAN+rVV10", "starting_structure": "a calculated one from the Open Quantum Materials Database"}, "ground_state": {"method": "r²SCAN+rVV10", "program": "our DFT code", "energy_above_hull_meV_per_atom": 0, "magnetic_order": "none"}, "notes_on_the_results": {"notes": ["The highest energy at which Rb 4p holds most of the states is −11.25 eV, with no empty range between that and the next filled states. The highest energy at which K 3p holds most of the states is −14.50 eV, and the next band begins 1.25 eV above that.", "The remaining notes are on the crystal's structure and ground state.", "In r²SCAN+rVV10, a gap as narrow as this crystal's is often half the real one, or less."]}, "run_times": {"this_property": ["Our DFT code, r²SCAN+rVV10 single point with density of states (7 atoms, 150 k-points, 891-point k-mesh for the density of states): 48 s on 16 vCPUs (AMD EPYC)."]}}